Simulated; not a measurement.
{"fragment": "cyclo[C(CH2CO)CHCHCHCH]", "formula": "C7H6O", "face": "Ir(100)", "about": "Part of a network of reactions for the thermal atomic layer deposition of Ir on itself. The slab was cut from the crystal at rev-vdW-DF2's lattice (a = 3.859 Å), and is 7.7 Å thick, with its lowest 60% of atoms held. In rev-vdW-DF2 its surface energy is 22% above that of the lowest face that was tried, (111). In rev-vdW-DF2's tests of this slab with Cl, CO and an adatom, a finer k-mesh than the energies' moved an energy of adsorption by up to 0.009 eV (0.5%), a wider cell (where the site was the same) by 0.02 eV (0.9%), and more held layers by 0.06 eV (3.3%), where the percentages are of those energies' mean size. This face is as it was cut. A real clean Ir(100) takes on a denser, nearly hexagonal top layer, which many adsorbates undo, and which wasn't calculated.", "method": "Plane-wave PAW DFT. rev-vdW-DF2 made the structures and vibrations, from starts that learned potentials proposed, and r²SCAN+rVV10, optB88-vdW and RPBE are single points on those structures. optB88-vdW is close kin to rev-vdW-DF2, so their agreement shows little, and RPBE has no dispersion, so it binds large fragments too weakly. A star marks what is adsorbed. Each fragment is alone in its cell on a clean face, where a film that grows is crowded and rough. Energies are electronic, with no zero-point energy unless they say so. The slab is Ir80, with its lowest 48 atoms held, in a cell of 1.19 nm² by 25 Å, with a dipole correction. Its k-mesh is 2×2 shifted for structures and 3×3 shifted for energies, which are extrapolated from a Gaussian smearing of 0.2 eV. Each energy had a search for lower electronic states. rev-vdW-DF2's also tested for a magnet, and the other methods have spin only where it found one. Free molecules and solids were relaxed in rev-vdW-DF2 too, in cells and meshes of their own, and each method has one cutoff for them and the slab. Atoms count as bonded within 1.22 times the sum of their covalent radii plus 0.1 Å, and hollows of different stacking aren't told apart. Wavenumbers are with the slab held still, so by the reduced mass the stretch of a bond to one of its atoms is too low, by up to about half where that atom is much the lighter.", "search": "The learned potential PET-MAD relaxed 112 starts, which were made by docking it at random sites. It then tried 96 changes to the lowest. Another learned potential relaxed 144 more starts. DFT relaxed 4 of the proposed structures.", "known_errors": ["Against 9 binding energies of H, O and small molecules on Ru, Rh and Ir, derived from measurements, the mean absolute error was 0.33 eV (29% of the mean size) in rev-vdW-DF2, 0.49 (43%) in r²SCAN+rVV10, 0.33 (29%) in optB88-vdW and 0.29 (25%) in RPBE. In rev-vdW-DF2, all of them were too strong. RPBE's error is mostly that of NH₃ and two alkanes, which it binds too weakly or not at all. In rev-vdW-DF2, 7 differences between them of over 0.2 eV (0.61 on average) were 25% off, and 100% had the right sign. So rev-vdW-DF2 missed our pass mark (0.2 eV and 25%, with differences under 50% off and 85% right in sign). Trends between faces are barely tested. No measured case had a halogen, a precursor or a large ligand, or was on Mo or a compound.", "A random 75 early fragments were searched again, about three times as hard and from another seed. In rev-vdW-DF2 that found a state over 0.1 eV lower (3% of a mean formation energy) in 6 of them, by at most 0.8 eV. The larger ones among them had had about 50 to 65 starts on PET-MAD, where later ones have 112."], "first_starts_that_became_something_else_on_PET-MAD": {"cyclo[C(CH2CO)CHCCHCH]* + H*": 9, "cyclo[C(CH2CO)CCHCHCH]* + H*": 6, "cyclo[C(CHCO)CHCHCHCH]* + H*": 5}, "formation_energy_eV": {"reaction": "H2O(g) + 7 CH4(g) → cyclo[C(CH2CO)CHCHCHCH]* + 12 H2(g)", "rev-vdW-DF2": 5.0, "r²SCAN+rVV10": 5.64, "optB88-vdW": 5.1, "RPBE": 7.91, "range": "2.91 eV, 49% of their mean size (0.64 eV without RPBE)", "signs": "agree"}, "in_rev-vdW-DF2": {"bonded": "O to 1 Ir; C to 1 Ir (×6)", "bonds_to_the_slab_Å": {"O1–Ir(s)": [2.24], "C2–Ir(s)": [1.97], "C6–Ir(s)": [2.22], "C7–Ir(s)": [2.14], "C9–Ir(s)": [2.18], "C11–Ir(s)": [2.15], "C13–Ir(s)": [2.3]}, "own_bonds_Å": {"O1–C2": 1.26, "C2–C3": 1.53, "C3–C6": 1.53, "C6–C7": 1.5, "C7–C9": 1.51, "C9–C11": 1.5, "C6–C13": 1.44, "C11–C13": 1.47}, "bader_charge_e": -0.43, "bader_charges_e": {"O1": -1.04, "C2": 0.66, "C3": 0.05, "C6": -0.07, "C7": -0.1, "C9": -0.1, "C11": -0.09, "C13": -0.09}, "work_function_eV": {"clean": 5.81, "with_it": 4.76}, "d_band_centre_of_the_bonded_atoms_when_clean_eV": -2.02, "largest_move_of_a_slab_atom_Å": 0.11, "wavenumbers_cm-1": "105 129 150 171 300 301 324 355 411 423 456 562 597 610 686 739 809 818 840 858 884 893 920 944 1011 1019 1088 1113 1191 1208 1225 1252 1275 1360 1390 1396 2927 2993 2999 3013 3039 3093", "poses_and_their_eV_above_it_on_the_structures_mesh": [["O to 1 Ir; C to 1 Ir (×6)", 0.0], ["O to 2 Ir; C to 2 Ir; C to 1 Ir (×5)", 0.07], ["C to 1 Ir (×6)", 0.12]], "structure_Å": "O1 0.00 0.00 2.08; C2 -0.14 -1.23 1.80; C3 -0.84 -2.18 2.77; H4 -0.21 -3.08 2.88; H5 -0.97 -1.70 3.75; C6 -2.19 -2.58 2.17; C7 -2.71 -3.98 2.05; H8 -2.25 -4.75 2.70; C9 -4.21 -3.89 2.01; H10 -4.76 -4.56 2.69; C11 -4.57 -2.43 2.05; H12 -5.43 -2.11 2.64; C13 -3.31 -1.68 2.14; H14 -3.27 -0.65 2.50; Ir(s) 0.48 0.94 0.10; Ir(s) 0.49 -1.84 0.03; Ir(s) -2.25 -1.77 0.10; Ir(s) -2.24 -4.54 0.04; Ir(s) -4.95 -4.53 0.06; Ir(s) -5.00 -1.82 0.03"}, "run_times": ["a search for a fragment's poses with the learned potential PET-MAD (94 atoms): 1,202 s on 16 vCPUs (Intel Xeon).", "relaxations with a learned potential, and not DFT (94 atoms): 38 s on one shared H100.", "rev-vdW-DF2 relaxation of a slab, 5 runs (80 to 94 atoms): 58 to 532 s each on 16 vCPUs (AMD EPYC, Intel Xeon).", "rev-vdW-DF2 single point on a slab, with a search for lower electronic states, 4 runs (80 to 94 atoms): 29 to 641 s each on 16 vCPUs (AMD EPYC).", "r²SCAN+rVV10 single point on a slab, with a search for lower electronic states, 2 runs (80 to 94 atoms): 193 to 515 s each on 16 vCPUs (AMD EPYC, Intel Xeon).", "optB88-vdW single point on a slab, with a search for lower electronic states, 2 runs (80 to 94 atoms): 49 to 74 s each on 16 vCPUs (AMD EPYC).", "RPBE single point on a slab, with a search for lower electronic states, 2 runs (80 to 94 atoms): 56 to 61 s each on 16 vCPUs (AMD EPYC).", "rev-vdW-DF2 force constants of an adsorbate by finite differences in the DFT code, 3 runs (94 atoms): 596 to 1,210 s each on 16 vCPUs (AMD EPYC, Intel Xeon)."]}